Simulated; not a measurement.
{"formula": "Ra2PmRuO6", "space_group": "Fm-3m", "property": "relaxed structure and formation energy", "method": {"name": "r²SCAN", "program": "our DFT code", "known_error": "On compounds of trivalent lanthanides with 4f in the core in our tests, it missed measured volumes by 1.5% and five formation enthalpies by 0.1 eV per atom on average."}, "notes": ["DFT took every step of the relaxation. No distortion of lower symmetry was looked for, except any that an order of spins or orbitals brings, so the crystal may be unstable against one.", "The values with spin–orbit coupling rest on a further run, with no atom moved and the spins started along c. All the others leave it out.", "The hull is built from a list of measured and predicted phases of these elements, in the same method. Most of those were relaxed by a learned potential and then loosely by DFT, which in a few left the potential's cell as it was.", "The density takes Pm's mass number as 145.", "The formation energy is relative to bcc Ra, double hcp Pm, hcp Ru and O₂ molecules.", "Nearly all the compounds of Ra from which the hull is built are copies of like elements' compounds, so a missing competing phase is likelier than usual.", "Pm is calculated as trivalent, with its 4f electrons held in the core, so their moment and levels are left out. Its PAW file is pslibrary's, regenerated with an added f projector that was set by agreement with VASP.", "Holding 4f in the core leaves false steps in formation energy from one lanthanide to the next. In our tests against measurement, and relative to La₂O₃, the sesquioxides in plain r²SCAN are bound too weakly by 0.4 eV for each Pr, 0.25 for Nd and 0.1 for Sm, and too strongly by up to 0.1 for Tb to Er and 0.2 for Tm. Gd's and Lu's, with 4f in the valence, are 0.15 and 0.2 too weak on that scale. The steps are smaller in alloys. The energy above the hull mostly cancels these steps. A frozen 4f shell overstates the lanthanides' contraction. In our r²SCAN tests against measured cells, insulators' volumes were typically 2% too large with Pr or Nd and 1 to 2% too small with Dy to Tm, against 0.5% too large with Y, La or Lu.", "Its gap is called direct or indirect in the zone of the magnetic cell, which is twice as large as the crystal's primitive cell and folds its bands.", "Its values with spin–orbit coupling are our DFT code's without it, plus the changes that VASP finds in r²SCAN, since our DFT code can't add it with our PAW files that hold 4f electrons in the core.", "The magnetic orders were compared without spin–orbit coupling, which is strong on Ru, and can change which is lowest.", "r²SCAN can choose the wrong magnetic order, or give one to a crystal that really has none."], "caution": "Some of these results are doubtful; see the notes after them.", "structure": {"cell": {"a": 8.557}, "sites": [["Ra", "8c", 0.25, 0.25, 0.25], ["Pm", "4a", 0, 0, 0], ["Ru", "4b", 0.5, 0.5, 0.5], ["O", "24e", 0.2704, 0, 0]], "relaxed_in": "r²SCAN", "before_relaxation": {"source": "a calculated one, made by putting other elements into a structure from the Materials Project or the Crystallography Open Database, with its cell estimated from like compounds, by learned potentials and a fit to DFT's volumes", "space_group": "R-3", "cell": {"a": 6.079, "c": 14.702}, "sites": [["Ra", "6c", 0, 0, 0.2512], ["Pm", "3a", 0, 0, 0], ["Ru", "3b", 0, 0, 0.5], ["O", "18f", 0.0271, 0.4896, 0.2441]]}}, "values": {"formation_energy_eV_per_atom": -2.617, "energy_above_hull_meV_per_atom": 0, "band_gap_eV": 1.01, "gap_is_direct": false, "least_direct_gap_eV": 1.13, "density_g_per_cm3": 8.42, "volume_Å3_per_atom": 15.67, "magnetic_order_without_4f_moments": "antiferromagnetic", "kind_of_order_is_decided_in_this_method": true, "net_moment_without_4f_moments_μB_per_formula_unit": 0.0, "formation_energy_with_spin_orbit_eV_per_atom": -2.608, "band_gap_with_spin_orbit_eV": 1.01, "dimensions_of_bonding": 3, "is_polar": false, "nearest_neighbours_Å": {"Ru–O": 1.96, "Pm–O": 2.31, "Ra–O": 3.03}, "neighbours": {"Ra": "12 O at 3.03 Å [RaO₁₂ cuboctahedron]", "Pm": "6 O at 2.31 Å [PmO₆ octahedron]", "Ru": "6 O at 1.96 Å [RuO₆ octahedron]", "O": "1 Ru at 1.96 Å, 1 Pm at 2.31 Å and 4 Ra at 3.03 Å"}, "shortest_distances_of_other_pairs_Å": {"Ra–Pm": 3.71, "Ra–Ru": 3.71}, "lowest_mixture_of_other_formulas": [{"formula": "Ra4PmRu3O12", "space_group": "R-3m", "share_of_atoms": 0.286, "formation_energy_eV_per_atom": -2.31, "structure_is_by_analogy": true}, {"formula": "Ra5Ru2O9(O2)", "space_group": "C2/c", "share_of_atoms": 0.257, "formation_energy_eV_per_atom": -2.17, "structure_is_by_analogy": true}, {"formula": "Ra5Ru2O10", "space_group": "P6_3/mmc", "share_of_atoms": 0.243, "formation_energy_eV_per_atom": -2.238, "structure_is_by_analogy": true}, {"formula": "Pm2O3", "space_group": "Ia-3", "share_of_atoms": 0.214, "formation_energy_eV_per_atom": -3.675, "structure_is_from": "the Materials Project"}], "energy_above_that_mixture_meV_per_atom": -68}, "notes_on_the_results": {"notes": ["The crystal's relaxation began in space group R-3 with 10 atoms in the primitive cell, and ended within 0.03 Å of the higher symmetry of space group Fm-3m.", "Through its 12 O, Ra shares faces with 6 Ra, 4 Pm and 4 Ru, and corners with 12 Ra. Through its 6 O, Pm shares faces with 8 Ra, and corners with 6 Ru. Through its 6 O, Ru shares faces with 8 Ra, and corners with 6 Pm.", "No other structure of this formula was found to lie lower.", "The relaxed crystal is itself among the listed phases, one built by analogy with a form of Ba₂YRuO₆.", "Promethium and radium have no stable isotopes, so this crystal is radioactive.", "In VASP's r²SCAN, the gap with spin–orbit coupling is 1.01 eV, against 1.01 eV without it.", "Without a U, the gap in r²SCAN of a compound with moments on an open d shell can be several times too narrow."]}, "run_times": {"relaxation_and_ground_state": ["Our DFT code, r²SCAN single point, 5 runs (10 atoms): from 10 s (5×5×5 k-mesh, light settings) to 59 s (6×6×6 k-mesh, spin-polarised) on 4 vCPUs (Intel Xeon), summing to 2.7 min.", "Our DFT code, r²SCAN single point, 3 runs (20 atoms, 64 k-points, spin-polarised, light settings): 20 to 40 s each on 16 vCPUs (Intel Xeon), summing to 89 s.", "Our DFT code, r²SCAN relaxation, 4 runs (spin-polarised): from 31 s (10 atoms, 6×6×6 k-mesh, 2 steps) to 1.8 min (20 atoms, 36 k-points, 7 steps) on 16 vCPUs (Intel Xeon), summing to 4.8 min.", "Our DFT code, r²SCAN single point with band energies, 2 runs (20 atoms, 108 k-points, spin-polarised): 58 s (bands at 34 k-points) and 82 s (bands at 146 k-points) on 16 vCPUs (Intel Xeon)."]}}